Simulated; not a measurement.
{"formula": "Ba3YSn2O9", "space_group": "P-3m1", "property": "relaxed structure and formation energy", "method": {"name": "r²SCAN", "program": "dft", "known_error": "On oxides and halides in our tests, it missed measured formation enthalpies by 0.07 eV per atom and volumes by 1% on average. Its competing phases and elements may have used any of our builds. Put on one zero, their energies agreed within 0.13 meV per atom in nine of ten, but about one magnetic run in fifty ended in another state."}, "notes": ["A learned potential took the relaxation's first steps, and DFT finished it. No distortion of lower symmetry was looked for, except any that an order of spins or orbitals brings, so the crystal may be unstable against one.", "The values with spin–orbit coupling rest on a further run, with no atom moved and the spins started along c. All the others leave it out.", "The hull is built from a list of measured and predicted phases of these elements, in the same method. Most of those were relaxed by a learned potential and then loosely by DFT, which in a few left the potential's cell as it was.", "In our tests the cohesive energies of 22 transition metals missed by 0.4 eV per atom on average, and a compound carries its elements' errors in proportion.", "The states at the Fermi level are averaged over about 0.1 eV.", "A label such as Ba1 counts that element's sites, in the structure's order.", "Our list of phases has no other structure of this formula, so none was compared.", "r²SCAN can give a metal moments that are too large, or that the real one lacks, and can choose the wrong order."], "caution": "Some of these results are doubtful; see the notes after them.", "structure": {"cell": {"a": 5.97, "c": 7.335}, "sites": [["Ba", "1a", 0, 0, 0], ["Ba", "2d", "1/3", "2/3", 0.3319], ["Y", "1b", 0, 0, 0.5], ["Sn", "2d", "1/3", "2/3", 0.8382], ["O", "3e", 0.5, 0, 0], ["O", "6i", 0.1726, 0.8274, 0.6781]], "relaxed_in": "r²SCAN", "before_relaxation": {"source": "a calculated one from the Alexandria database", "space_group": "P-3m1", "cell": {"a": 6.046, "c": 7.425}, "sites": [["Ba", "1a", 0, 0, 0], ["Ba", "2d", "1/3", "2/3", 0.3309], ["Y", "1b", 0, 0, 0.5], ["Sn", "2d", "1/3", "2/3", 0.8362], ["O", "3e", 0.5, 0, 0], ["O", "6i", 0.1721, 0.8279, 0.6774]]}}, "values": {"formation_energy_eV_per_atom": -2.658, "energy_above_hull_meV_per_atom": 37, "cohesive_energy_eV_per_atom": 5.48, "band_gap_eV": 0.0, "states_at_fermi_level_per_eV_per_atom": 0.39, "unenhanced_sommerfeld_coefficient_mJ_per_K2_per_mol_of_atoms": 0.93, "density_g_per_cm3": 6.47, "volume_Å3_per_atom": 15.09, "magnetic_order": "ferromagnetic", "kind_of_order_is_decided_in_this_method": false, "net_moment_μB_per_formula_unit": 1.0, "formation_energy_with_spin_orbit_eV_per_atom": -2.655, "band_gap_with_spin_orbit_eV": 0.0, "states_at_fermi_level_with_spin_orbit_per_eV_per_atom": 0.4, "dimensions_of_bonding": 3, "is_polar": false, "nearest_neighbours_Å": {"Sn–O": 2.03, "Y–O": 2.21, "Ba–O": 2.96}, "neighbours": {"Ba1": "12 O (6 at 2.96 and 6 at 2.98 Å) [BaO₁₂ cuboctahedron]", "Ba2": "12 O (3 at 2.98, 6 at 2.99 and 3 at 3.03 Å) [BaO₁₂ cuboctahedron]", "Y": "6 O at 2.21 Å [YO₆ octahedron]", "Sn": "6 O (3 at 2.03 and 3 at 2.09 Å) [SnO₆ octahedron]", "O1": "2 Sn at 2.09 Å (180° apart) and 4 Ba at 2.98 Å", "O2": "1 Sn at 2.03 Å, 1 Y at 2.21 Å and 4 Ba (1 at 2.96, 2 at 2.99 and 1 at 3.03 Å)"}, "shortest_distances_of_other_pairs_Å": {"Ba–Sn": 3.62, "Ba–Y": 3.66}, "lowest_mixture_of_other_formulas": [{"formula": "Ba4Sn3O10", "space_group": "I4/mmm", "share_of_atoms": 0.567, "formation_energy_eV_per_atom": -2.526, "structure_is_by_analogy": true}, {"formula": "Y2O3", "space_group": "Ia-3", "share_of_atoms": 0.167, "formation_energy_eV_per_atom": -3.871, "structure_is_from": "the Materials Project"}, {"formula": "BaSnO3", "space_group": "Pm-3m", "share_of_atoms": 0.167, "formation_energy_eV_per_atom": -2.463, "structure_is_from": "the Materials Project"}, {"formula": "BaO2", "space_group": "I4/mmm", "share_of_atoms": 0.1, "formation_energy_eV_per_atom": -2.087, "structure_is_from": "the Materials Project"}], "energy_above_that_mixture_meV_per_atom": 37}, "notes_on_the_results": {"notes": ["Through its 12 O, Ba1 shares faces with 6 Ba, 2 Y and 6 Sn, and corners with 12 Ba. Through its 12 O, Ba2 shares faces with 6 Ba, 3 Y and 5 Sn, and corners with 12 Ba. Through its 6 O, Y shares faces with 8 Ba, and corners with 6 Sn. Through its 6 O, Sn shares faces with 8 Ba, and corners with 3 Y and 3 Sn (Sn–O–Sn 180°).", "The formation energy is relative to bcc Ba, hcp Y (ferromagnetic in r²SCAN, unlike the real metal; the moments lower that metal by about 40 meV per Y atom), grey Sn and O₂ molecules.", "The magnetic order is undecided, since the lowest states are too close to rank with confidence.", "Its Fermi level lies about 0.2 eV below a gap of about 3.4 eV, with 1 hole between them for every 15 atoms. The crystal's carriers and moments are those of holes in its anions' p bands. A functional without exact exchange spreads such holes too far, and so can a hybrid on the same symmetric structure. A real crystal would probably trap them, on single anions or in bonds between two, and not be a magnetic metal."]}, "run_times": {"relaxation_and_ground_state": ["The learned potential PET-MAD, first guess at the structure, which DFT may not use (15 atoms): 9 s on 4 vCPUs (AMD EPYC).", "r²SCAN single point, 5 runs (15 atoms): from 13 s (4×4×4 k-mesh, spin-polarised) to 24 s (144 k-points, spin-polarised, light settings) on 4 vCPUs (AMD EPYC), summing to 92 s.", "r²SCAN single point, 7 runs: from 9 s (15 atoms, 525 k-points) to 36 s (15 atoms, 144 k-points, spin-polarised, light settings) on 16 vCPUs (AMD EPYC), summing to 1.9 min.", "r²SCAN relaxation (15 atoms, 240 k-points, spin-polarised, 4 steps): 20 s on 16 vCPUs (AMD EPYC).", "r²SCAN single point with band energies, 2 runs (15 atoms, 525 k-points, spin-polarised): 11 s (bands at 18 k-points) and 24 s (bands at 117 k-points) on 16 vCPUs (AMD EPYC).", "r²SCAN single point with density of states (15 atoms, 100 k-points, 800-point k-mesh for the density of states, spin-polarised): 24 s on 16 vCPUs (AMD EPYC).", "r²SCAN+SOC single point with density of states (15 atoms, 100 k-points, 800-point k-mesh for the density of states): 41 s on 16 vCPUs (AMD EPYC).", "Together these used 70 vCPU-minutes."]}}